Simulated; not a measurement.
{"step": "CH3CHNCH3* → CH3CNCH3* + H*", "face": "Al₃Sc(111)", "about": "Part of a network of reactions for the thermal atomic layer deposition of Al3Sc on itself. The slab was cut from the crystal at rev-vdW-DF2's lattice (a = 4.094 Å), and is 7.3 Å thick, with its lowest 50% of atoms held and Al and Sc outermost. In rev-vdW-DF2 it had the lowest surface energy of 9 endings of 5 low-index faces that aren't polar, each in its smallest cell, at chemical potentials midway between those of the film's equilibria with its two neighbouring solids. In rev-vdW-DF2's tests of this slab with Cl, CO and an adatom, a finer k-mesh than the energies' moved an energy of adsorption by up to 0.03 eV (2.3%), a wider cell (where the site was the same) by 0.04 eV (2.8%), and more held layers by 0.11 eV (7.6%), where the percentages are of those energies' mean size.", "method": "Plane-wave PAW DFT in our DFT code. rev-vdW-DF2 made the structures and vibrations, from starts that learned potentials proposed, and r²SCAN+rVV10, optB88-vdW and RPBE are single points on those structures. optB88-vdW is close kin to rev-vdW-DF2, so their agreement shows little, and RPBE has no dispersion, so it binds large fragments too weakly. A star marks what is adsorbed. Each fragment is alone in its cell on a clean face, where a film that grows is crowded and rough. Energies are electronic, with no zero-point energy unless they say so. The slab is Al48Sc16, with its lowest 32 atoms held, in a cell of 1.16 nm² by 25 Å, with a dipole correction. Its k-mesh is 2×2 shifted for structures and 3×3 shifted for energies, which are extrapolated from a Gaussian smearing of 0.2 eV. Each energy had a search for lower electronic states. rev-vdW-DF2's also tested for a magnet, and the other methods have spin only where it found one. Wavenumbers are with the slab held still, so by the reduced mass the stretch of a bond to one of its atoms is too low, by up to about half where that atom is much the lighter. Reactants and products are each at their lowest found, and apart, from runs that aren't among those timed here. Free molecules and solids were relaxed in rev-vdW-DF2 too, in cells and meshes of their own, and each method has one cutoff for them and the slab. Atoms count as bonded within 1.22 times the sum of their covalent radii plus 0.1 Å, and hollows of different stacking aren't told apart.", "search": "The learned potential PET-MAD began 18 scans and 40 guesses with the bonds half made, and refined the lowest, which it also tried at 24 other places. Another learned potential climbed from 32 copies of the lowest tops. DFT tried 2 of the lowest paths, and a lower one may exist. Moves between sites and conformers are taken to be faster than the step. One calculator jumped between all these structures, which is the likely cause of any warning on its trajectory's energy.", "known_errors": ["Against 15 barriers of small molecules on Ru, Rh, Ir and NiAl, derived from measurements (three are those of functionals that match molecular beams, one of them RPBE), the mean absolute error was 0.41 eV (46% of the mean size) in rev-vdW-DF2, 0.50 (55%) in r²SCAN+rVV10, 0.35 (39%) in optB88-vdW and 0.16 (18%) in RPBE. On average rev-vdW-DF2 put the 7 from the gas 0.56 eV (77%) too low, the 5 splittings on the surface 0.29 eV (31%) too low and the 3 recombinations 0.28 eV (22%) too high. In rev-vdW-DF2, 29 differences between them of over 0.2 eV (0.87 on average) were 58% off, and 86% had the right sign. So rev-vdW-DF2 missed our pass mark (0.2 eV and 25%, with differences under 50% off and 85% right in sign). RPBE met it. Trends between faces are barely tested. No measured case had a halogen, a precursor or a large ligand, or was on Mo or a silicide.", "A random 162 steps were searched again on PET-MAD alone, about three times as hard and from another seed. In rev-vdW-DF2 its top was over 0.1 eV lower (about 14% of a typical barrier) in 24, and that much higher in 11. Only 10 of the lower ones were converged saddles that lead to the products, and those were at most 0.5 eV lower.", "As a test of the program alone, VASP made r²SCAN+rVV10 single points on the same structures for 1099 steps of smaller fragments without spin. Its barriers differed from our DFT code's by a mean 0.004 eV (0.6% of their mean size), and by at most 0.03."], "outcome": "The top is a saddle that was converged on DFT's forces, with a negative curvature along its mode. DFT relaxations from its two sides gave the structures before and after it. Those could stop at 0.05 eV/Å, so either may be a shelf and no true minimum.", "top_above_the_reactants_eV": {"rev-vdW-DF2": 0.5, "r²SCAN+rVV10": 0.54, "optB88-vdW": 0.52, "RPBE": 0.53, "range": "0.04 eV, 8% of their mean size (0.04 eV without RPBE)"}, "top_above_the_free_molecule_eV": {"rev-vdW-DF2": -1.28, "r²SCAN+rVV10": -1.39, "optB88-vdW": -1.3, "RPBE": -0.09, "range": "1.30 eV, 128% of their mean size (0.11 eV without RPBE)", "signs": "agree"}, "reaction_energy_eV": {"rev-vdW-DF2": -0.04, "r²SCAN+rVV10": -0.05, "optB88-vdW": -0.05, "RPBE": -0.03, "range": "0.02 eV, of values near zero (0.01 eV without RPBE)", "signs": "too near zero to tell"}, "rates": {"about": "By transition-state theory, at kT/h over the highest in free energy of the top and the two sides, with no tunnelling, diffusion or count of equivalent paths. Where two fragments meet, a constant is per site, and is to be multiplied by both coverages. The adsorbate's atoms vibrate harmonically on a rigid slab, with imaginary modes and those under 50 cm⁻¹ raised to that, which understates the entropy of what is loosely bound.", "°C": [200, 300, 400], "forward": {"rev-vdW-DF2_zero_point_change_to_the_top_eV": -0.14, "rev-vdW-DF2_prefactor_over_the_top_at_300_°C_per_s": "6.0e+12", "log10_rate_constant_per_s": {"rev-vdW-DF2": [8.9, 9.6, 10.1], "r²SCAN+rVV10": [8.4, 9.2, 9.8], "optB88-vdW": [8.7, 9.4, 10.0], "RPBE": [8.6, 9.4, 9.9], "range": [0.5, 0.4, 0.3], "range_without_RPBE": [0.5, 0.4, 0.3]}}, "backward": {"rev-vdW-DF2_zero_point_change_to_the_top_eV": -0.01, "rev-vdW-DF2_prefactor_over_the_top_at_300_°C_per_s": "5.2e+12", "log10_rate_constant_per_s": {"rev-vdW-DF2": [7.0, 8.1, 8.8], "r²SCAN+rVV10": [6.5, 7.6, 8.4], "optB88-vdW": [6.7, 7.8, 8.5], "RPBE": [6.8, 7.9, 8.6], "range": [0.5, 0.5, 0.4], "range_without_RPBE": [0.5, 0.5, 0.4]}}, "from_the_gas": {"about": "Of an ideal gas that is trapped at every collision, and then either leaves or takes this step, on 15 sites a nm².", "collisions_per_site_and_s_at_10_Pa": [11000.0, 9700.0, 9000.0], "log10_chance_per_collision": {"rev-vdW-DF2": [0.0, 0.0, 0.0], "r²SCAN+rVV10": [0.0, 0.0, 0.0], "optB88-vdW": [0.0, 0.0, 0.0], "RPBE": [-3.7, -3.9, -4.0], "range": [3.7, 3.9, 4.0], "range_without_RPBE": [0.0, 0.0, 0.0]}}}, "in_rev-vdW-DF2": {"apart": {"CH3CHNCH3*": "C to 1 Al and 1 Sc; N to 1 Al and 1 Sc", "CH3CNCH3*": "C to 1 Al and 1 Sc; N to 1 Al and 1 Sc", "H*": "H to 2 Al and 1 Sc"}, "along_the_path": {"before": {"eV_against_the_top_on_the_structures_mesh": -0.41, "parting_C5–H6_Å": 1.14, "bonded": "C to 1 Al and 1 Sc; H to 1 Sc; N to 1 Al and 1 Sc"}, "top": {"eV_against_the_top_on_the_structures_mesh": 0.0, "parting_C5–H6_Å": 1.59, "bonded": "C to 1 Al and 1 Sc; H to 1 Al and 1 Sc; N to 1 Al and 1 Sc"}, "after": {"eV_against_the_top_on_the_structures_mesh": -0.46, "parting_C5–H6_Å": 2.9, "bonded": "C to 1 Al and 1 Sc; H to 2 Al and 1 Sc; N to 1 Al and 1 Sc"}}, "at_the_top": {"bonds_to_the_slab_Å": {"C5–Al(s)": [2.06], "C5–Sc(s)": [2.41], "H6–Sc(s)": [1.95], "H6–Al(s)": [1.98], "N7–Al(s)": [1.97], "N7–Sc(s)": [2.35]}, "own_bonds_Å": {"C1–C5": 1.51, "C5–N7": 1.38, "N7–C8": 1.48}, "bader_charge_e": -1.7, "bader_charges_e": {"C1": 0.03, "C5": -0.23, "N7": -1.4, "C8": 0.3}, "work_function_eV": {"clean": 4.43, "with_it": 3.86}, "d_band_centre_of_the_bonded_atoms_when_clean_eV": 1.95, "largest_move_of_a_slab_atom_Å": 0.18, "wavenumbers_cm-1": "831i 114 138 151 223 243 260 276 326 348 441 606 810 864 990 1008 1068 1078 1146 1244 1346 1373 1394 1417 1425 1432 1443 2908 2917 2974 2977 3003 3005", "structure_Å": "C1 0.00 0.00 2.86; H2 -0.48 -0.98 2.72; H3 -0.75 0.68 3.30; H4 0.82 -0.12 3.59; C5 0.46 0.56 1.53; H6 1.29 -0.75 1.17; N7 1.18 1.74 1.51; C8 1.87 2.19 2.74; H9 2.57 1.43 3.11; H10 1.13 2.41 3.53; H11 2.43 3.10 2.52; Sc(s) 2.22 0.39 -0.11; Al(s) -0.77 0.36 -0.11; Al(s) 0.84 -2.21 -0.08; Al(s) 0.85 2.97 0.01"}}, "notes": ["No barrier was sought between the gas and its adsorbed state."], "run_times": ["a search for a fragment's poses with the learned potential PET-MAD (75 atoms): 501 s on 16 vCPUs (AMD EPYC).", "a search for a step's saddles with the learned potential PET-MAD (75 atoms): 474 s on 16 vCPUs (AMD EPYC).", "rev-vdW-DF2 search for a saddle and its ends in our DFT code, with the learned potential PET-MAD choosing the steps (75 atoms): 466 s on 16 vCPUs (AMD EPYC).", "rev-vdW-DF2 relaxation of a slab in our DFT code (64 atoms): 17 s on 16 vCPUs (AMD EPYC).", "rev-vdW-DF2 single point on a slab in our DFT code, with a search for lower electronic states, 3 runs (64 to 75 atoms): 14 to 199 s each on 16 vCPUs (AMD EPYC).", "r²SCAN+rVV10 single point on a slab in our DFT code, with a search for lower electronic states, 2 runs (64 to 75 atoms): 59 to 116 s each on 16 vCPUs (AMD EPYC).", "optB88-vdW single point on a slab in our DFT code, with a search for lower electronic states, 2 runs (64 to 75 atoms): 23 to 36 s each on 16 vCPUs (AMD EPYC).", "RPBE single point on a slab in our DFT code, with a search for lower electronic states, 2 runs (64 to 75 atoms): 12 to 16 s each on 16 vCPUs (AMD EPYC).", "searches for saddles and their ends with a learned potential, and not DFT (75 atoms): 24 s on one shared H100.", "rev-vdW-DF2 force constants of an adsorbate by finite differences in our DFT code, 2 runs (75 atoms): 411 to 619 s each on 16 vCPUs (AMD EPYC)."]}